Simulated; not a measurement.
{"material": "Ni₃Sn₄ on ZnO(10-10)", "family": "contacts to zinc oxide and gallium oxide", "design": {"semiconductor": "ZnO", "face": "(10-10)", "contact": "Ni3Sn4"}, "name": "Ni₃Sn₄ on ZnO(10-10)", "semiconductor": "ZnO", "semiconductor_face": "(10-10)", "contact": "Ni3Sn4", "contact_structure": "relaxed from COD 2106093", "contact_space_group": "C2/m", "spin": "none, so any magnetic order is left out", "terminating_element": null, "segregated_element": null, "method": "Periodic cells of alternating semiconductor and contact, each with two interfaces and its own orientation of the contact, which takes the strain. The learned potential PET-MAD chose each cell's endings and arrangement. Our DFT code then relaxed all but the semiconductor's middle in r²SCAN (PAW, 480 eV). A barrier joins r²SCAN's Fermi level to the bulk's HSE06 band edges through the electrostatic potential in that middle, with spin–orbit coupling in the valence edge. It and the interface energy are means of the cell's two interfaces. The interface energy is against the bulk semiconductor and the strained contact, whose strain energy is the learned potential's, at the chemical potentials given, which are in the middle of any range that is left free, and against the pure element for any added atoms. That with no reservoir has each cell at the potentials that favour it least, of those that the two crystals allow. A relaxation has settled once its forces are under 0.12 eV/Å and the next step promises under 0.03 eV, or once they are under 0.35 eV/Å and two steps have gained under 0.03 eV.", "check_against_measurements": {"summary": "This method failed its comparison with measurements on such contacts. Against published electron barriers of 28 contacts on ZnO and β-Ga₂O₃, it was 0.57 eV off (root mean square), and 0.28 eV too low on average. The difference between two contacts was 0.75 eV off, which is worse than the 0.25 eV of predicting none, as it makes barriers vary with the metal far more than measured ones do. Compounds and interface energies are unchecked. That comparison came before the search was made to favour stoichiometric faces, and a rerun of most of its cases was still worse than predicting none. The calculated gaps of ZnO and β-Ga₂O₃ are only 2.50 and 4.19 eV, against a measured 3.35 (as quoted in Allen's thesis, University of Canterbury, 2008) and 4.88 (as quoted by Mock et al., Physical Review B 96, 245205, 2017), so hole barriers are probably too low. So these values are this method's, and aren't known to be a real contact's.", "properties": {}}, "notes": ["every interface is clean and at 0 K; the search lets the outer 3 to 4 Å of each crystal mix, which for a reactive metal can take up most or all of the contact, as that may be only 11 Å thick", "the search is short and can miss the lowest arrangement, and the barriers have no image lowering or band bending", "the k-mesh is shifted to leave out the zone's centre, so states at a band's very edge aren't sampled; a negative barrier means that the Fermi level lies in the band, and its size is rough", "VASP supplied the band edges' small steps from the k-mesh to the true extrema, and the spin–orbit shift", "in choosing the cells, any more or less O than a stoichiometric face has was priced at whichever end of the semiconductor's range of chemical potentials favours it least"], "caution": "Some of these results are doubtful; see the notes after them.", "electron_barrier_eV": 0.08, "hole_barrier_eV": 2.41, "hse06_band_gap_eV": 2.5, "interface_energy_J_per_m2": 1.14, "interface_energy_with_no_reservoir_J_per_m2": 1.19, "values_are": "means over the cells", "cells_without_a_result": 0, "barrier_standard_error_eV": 0.19, "barrier_standard_error_is": "from the 0.27 eV by which such a contact's cells usually scatter", "chemical_potentials_against_the_elements_eV": {"Zn": -1.64, "O": -1.64, "Ni": -0.29, "Sn": -0.21}, "cells": [{"contact_face": "(100)", "contact_strains_percent": [6.5, 0.4], "area_angstrom2": 67.7, "formula": "Ni20O64Sn30Zn64", "electron_barrier_eV": 0.01, "hole_barrier_eV": 2.49, "interface_energy_J_per_m2": 1.13, "rough_electron_barriers_at_the_semiconductors_upper_and_lower_faces_from_the_field_in_its_middle_eV": [-0.14, 0.16], "k_mesh": [6, 2, 1], "largest_force_eV_per_angstrom": 0.054, "relaxation_settled": true, "thickest_mixed_layer_angstrom": 0.0, "contact_atoms": 50, "contact_atoms_over_3.6_angstrom_from_the_semiconductors": 36, "structure_from_the_learned_potential": {"lattice_angstrom": [[0.0, 5.226, 0.0], [-12.955, 0.0, 0.0], [-3.237, -2.095, 36.76]], "species": ["Sn", "Sn", "Sn", "Ni", "Ni", "Ni", "Ni", "Ni", "Ni", "Sn", "Sn", "Sn", "Sn", "Sn", "Sn", "Ni", "Zn", "Zn", "Zn", "O", "Zn", "O", "O", "O", "O", "O", "Zn", "Zn", "O", "O", "Zn", "Zn", "Zn", "Zn", "O", "O", "Zn", "Zn", "O", "O", "O", "O", "O", "O", "Zn", "Zn", "Zn", "Zn", "Zn", "O", "Zn", "O", "Zn", "O", "Zn", "O", "Zn", "O", "Zn", "O", "Zn", "O", "Zn", "O", "Zn", "O", "Zn", "O", "Zn", "O", "Zn", "O", "Zn", "O", "Zn", "O", "Zn", "O", "Zn", "O", "Zn", "O", "Zn", "O", "Zn", "O", "Zn", "O", "Zn", "O", "Zn", "O", "Zn", "O", "Zn", "O", "Zn", "O", "Zn", "O", "Zn", "O", "Zn", "O", "Zn", "O", "Zn", "O", "Zn", "O", "Zn", "O", "Zn", "Zn", "Zn", "Zn", "O", "O", "O", "O", "O", "O", "O", "O", "Zn", "Zn", "Zn", "Zn", "Zn", "Zn", "Zn", "Zn", "O", "O", "O", "O", "O", "O", "O", "O", "Zn", "Zn", "Zn", "Zn", "Sn", "Sn", "Sn", "Ni", "Sn", "Sn", "Sn", "Ni", "Ni", "Ni", "Sn", "Sn", "Sn", "Sn", "Sn", "Sn", "Ni", "Ni", "Ni", "Ni", "Ni", "Ni", "Sn", "Sn", "Sn", "Sn", "Sn", "Sn", "Ni", "Ni", "Ni", "Sn", "Sn", "Sn"], "cartesian_positions_angstrom": [[-8.1, 1.169, -15.071], [-3.772, 1.18, -15.071], [-12.427, 1.181, -15.07], [-3.799, 3.829, -14.459], [-12.404, 3.829, -14.459], [-8.101, 3.815, -14.402], [-1.622, 2.364, -14.027], [-5.988, 2.337, -13.863], [-10.211, 2.337, -13.862], [-1.624, 4.978, -13.158], [-5.915, 4.963, -13.089], [-10.295, 4.962, -13.089], [-8.099, 2.291, -12.213], [-4.078, 2.4, -12.186], [-12.121, 2.395, -12.184], [-1.622, 1.948, -11.66], [-8.1, 0.143, -10.415], [-4.883, 5.213, -10.368], [-11.316, 5.211, -10.369], [-8.099, 3.391, -10.321], [-1.621, 5.104, -10.26], [-11.413, 3.222, -10.268], [-4.784, 3.225, -10.268], [-1.62, 3.136, -10.107], [-6.472, 0.67, -9.389], [-9.728, 0.669, -9.388], [-6.469, 2.652, -9.377], [-9.729, 2.652, -9.377], [-12.92, 0.524, -9.331], [-3.277, 0.525, -9.332], [-3.244, 2.503, -9.204], [-12.952, 2.502, -9.203], [-6.487, 5.244, -7.5], [-9.709, 5.243, -7.5], [-6.481, 3.258, -7.519], [-9.713, 3.257, -7.519], [-12.939, 5.176, -7.426], [-3.258, 5.176, -7.427], [-12.944, 3.202, -7.398], [-3.251, 3.202, -7.399], [-1.621, 0.597, -6.547], [-8.098, 0.644, -6.564], [-11.317, 0.621, -6.544], [-4.88, 0.622, -6.545], [-8.097, 2.629, -6.555], [-4.904, 2.601, -6.513], [-11.29, 2.6, -6.513], [-1.62, 2.574, -6.486], [-4.861, 0.006, -4.658], [-4.863, 3.251, -4.67], [-1.62, 0.001, -4.652], [-1.619, 3.25, -4.655], [-11.333, 0.006, -4.658], [-11.33, 3.251, -4.67], [-8.097, 0.013, -4.675], [-8.097, 3.253, -4.695], [-6.478, 2.62, -3.74], [-6.478, 0.64, -3.74], [-3.239, 2.62, -3.74], [-3.239, 0.64, -3.74], [0.0, 2.62, -3.74], [0.0, 0.64, -3.74], [-9.716, 2.62, -3.74], [-9.716, 0.64, -3.74], [-3.239, 0.008, -1.87], [-3.239, 3.253, -1.87], [0.0, 0.008, -1.87], [0.0, 3.253, -1.87], [-9.716, 0.008, -1.87], [-9.716, 3.253, -1.87], [-6.478, 0.008, -1.87], [-6.478, 3.253, -1.87], [-4.858, 2.62, -0.935], [-4.858, 0.64, -0.935], [-1.619, 2.62, -0.935], [-1.619, 0.64, -0.935], [-11.336, 2.62, -0.935], [-11.336, 0.64, -0.935], [-8.097, 2.62, -0.935], [-8.097, 0.64, -0.935], [-1.619, 0.008, 0.935], [-1.619, 3.253, 0.935], [-11.336, 0.008, 0.935], [-11.336, 3.253, 0.935], [-8.097, 0.008, 0.935], [-8.097, 3.253, 0.935], [-4.858, 0.008, 0.935], [-4.858, 3.253, 0.935], [-3.239, 2.62, 1.87], [-3.239, 0.64, 1.87], [0.0, 2.62, 1.87], [0.0, 0.64, 1.87], [-9.716, 2.62, 1.87], [-9.716, 0.64, 1.87], [-6.478, 2.62, 1.87], [-6.478, 0.64, 1.87], [0.0, 0.008, 3.74], [0.0, 3.253, 3.74], [-9.716, 0.008, 3.74], [-9.716, 3.253, 3.74], [-6.478, 0.008, 3.74], [-6.478, 3.253, 3.74], [-3.239, 0.008, 3.74], [-3.239, 3.253, 3.74], [-1.62, 2.62, 4.658], [-1.62, 0.638, 4.677], [-11.336, 2.621, 4.653], [-11.336, 0.643, 4.66], [-8.096, 2.62, 4.659], [-8.096, 0.638, 4.678], [-4.858, 2.621, 4.664], [-4.858, 0.638, 4.685], [-11.336, 5.208, 6.49], [-1.626, 5.218, 6.522], [-8.091, 5.217, 6.523], [-4.858, 5.223, 6.535], [-8.094, 3.238, 6.548], [-1.619, 3.238, 6.548], [-11.334, 3.233, 6.542], [-4.857, 3.241, 6.555], [-12.945, 0.618, 7.445], [-9.727, 0.617, 7.445], [-3.236, 0.625, 7.484], [-6.481, 0.624, 7.484], [0.001, 2.599, 7.451], [-9.714, 2.599, 7.452], [-6.476, 2.607, 7.467], [-3.236, 2.607, 7.467], [-12.867, 5.197, 9.264], [-9.805, 5.196, 9.264], [-3.206, 5.212, 9.32], [-6.508, 5.21, 9.321], [-12.942, 3.202, 9.348], [-9.725, 3.201, 9.35], [-3.225, 3.227, 9.362], [-6.488, 3.225, 9.363], [-1.556, 0.634, 10.237], [-8.16, 0.629, 10.238], [-4.857, 0.66, 10.263], [-11.336, 0.589, 10.354], [-4.855, 2.641, 10.349], [-1.611, 2.618, 10.35], [-8.1, 2.614, 10.352], [-11.334, 2.614, 10.356], [-0.985, 4.792, 12.059], [-8.737, 4.794, 12.06], [-4.864, 4.762, 12.136], [-11.336, 4.994, 12.259], [-11.343, 2.412, 13.079], [-7.043, 2.37, 13.149], [-2.691, 2.371, 13.152], [-0.517, 1.116, 13.954], [-9.214, 1.116, 13.955], [-4.866, 1.112, 14.014], [-2.708, 4.94, 14.855], [-7.02, 4.94, 14.857], [-11.341, 4.998, 14.856], [-9.208, 2.679, 15.921], [-0.517, 2.678, 15.921], [-4.862, 2.675, 15.995], [-9.201, 0.057, 16.465], [-0.525, 0.056, 16.465], [-4.862, 0.057, 16.489], [-7.038, 3.812, 17.236], [-11.338, 3.81, 17.215], [-2.683, 3.812, 17.236], [-7.048, 1.195, 17.744], [-11.344, 1.2, 17.758], [-2.684, 1.195, 17.744], [-9.19, 4.153, 18.894], [-0.535, 4.152, 18.895], [-4.863, 4.159, 18.886], [-11.338, 2.766, 19.733], [-2.687, 2.776, 19.708], [-7.034, 2.776, 19.708], [-9.182, 1.451, 20.592], [-0.539, 1.451, 20.592], [-4.86, 1.474, 20.515]]}, "structure_relaxed_in_r2scan": {"lattice_angstrom": [[0.0, 5.226, 0.0], [-12.955, 0.0, 0.0], [-3.239, -2.102, 36.762]], "species": ["Sn", "Sn", "Sn", "Ni", "Ni", "Ni", "Ni", "Ni", "Ni", "Sn", "Sn", "Sn", "Sn", "Sn", "Sn", "Ni", "Zn", "Zn", "Zn", "O", "Zn", "O", "O", "O", "O", "O", "Zn", "Zn", "O", "O", "Zn", "Zn", "Zn", "Zn", "O", "O", "Zn", "Zn", "O", "O", "O", "O", "O", "O", "Zn", "Zn", "Zn", "Zn", "Zn", "O", "Zn", "O", "Zn", "O", "Zn", "O", "Zn", "O", "Zn", "O", "Zn", "O", "Zn", "O", "Zn", "O", "Zn", "O", "Zn", "O", "Zn", "O", "Zn", "O", "Zn", "O", "Zn", "O", "Zn", "O", "Zn", "O", "Zn", "O", "Zn", "O", "Zn", "O", "Zn", "O", "Zn", "O", "Zn", "O", "Zn", "O", "Zn", "O", "Zn", "O", "Zn", "O", "Zn", "O", "Zn", "O", "Zn", "O", "Zn", "O", "Zn", "O", "Zn", "Zn", "Zn", "Zn", "O", "O", "O", "O", "O", "O", "O", "O", "Zn", "Zn", "Zn", "Zn", "Zn", "Zn", "Zn", "Zn", "O", "O", "O", "O", "O", "O", "O", "O", "Zn", "Zn", "Zn", "Zn", "Sn", "Sn", "Sn", "Ni", "Sn", "Sn", "Sn", "Ni", "Ni", "Ni", "Sn", "Sn", "Sn", "Sn", "Sn", "Sn", "Ni", "Ni", "Ni", "Ni", "Ni", "Ni", "Sn", "Sn", "Sn", "Sn", "Sn", "Sn", "Ni", "Ni", "Ni", "Sn", "Sn", "Sn"], "cartesian_positions_angstrom": [[-8.1, 1.192, -15.067], [-3.77, 1.207, -15.07], [-12.43, 1.207, -15.07], [-3.799, 3.872, -14.496], [-12.402, 3.871, -14.496], [-8.101, 3.843, -14.409], [-1.623, 2.394, -14.044], [-5.987, 2.354, -13.886], [-10.213, 2.354, -13.886], [-1.623, 4.992, -13.155], [-5.908, 4.999, -13.076], [-10.294, 4.999, -13.077], [-8.1, 2.313, -12.217], [-4.048, 2.447, -12.207], [-12.15, 2.445, -12.206], [-1.622, 1.941, -11.649], [-8.099, 0.154, -10.422], [-4.891, 5.216, -10.369], [-11.306, 5.216, -10.369], [-8.099, 3.399, -10.312], [-1.621, 5.107, -10.287], [-11.42, 3.229, -10.263], [-4.778, 3.23, -10.263], [-1.621, 3.141, -10.092], [-6.474, 0.675, -9.373], [-9.723, 0.675, -9.373], [-6.467, 2.658, -9.391], [-9.731, 2.658, -9.391], [-12.917, 0.527, -9.329], [-3.28, 0.528, -9.329], [-3.248, 2.509, -9.208], [-12.949, 2.508, -9.208], [-6.486, 5.243, -7.512], [-9.709, 5.243, -7.512], [-6.481, 3.258, -7.512], [-9.714, 3.257, -7.512], [-12.939, 5.175, -7.449], [-3.257, 5.175, -7.449], [-12.943, 3.201, -7.387], [-3.252, 3.202, -7.387], [-1.62, 0.595, -6.543], [-8.098, 0.644, -6.555], [-11.318, 0.62, -6.538], [-4.878, 0.62, -6.538], [-8.098, 2.627, -6.564], [-4.905, 2.598, -6.519], [-11.29, 2.597, -6.519], [-1.62, 2.572, -6.493], [-4.861, 0.003, -4.668], [-4.864, 3.25, -4.662], [-1.619, -0.002, -4.664], [-1.62, 3.248, -4.647], [-11.333, 0.003, -4.668], [-11.33, 3.25, -4.661], [-8.097, 0.011, -4.685], [-8.097, 3.251, -4.688], [-6.478, 2.62, -3.74], [-6.478, 0.64, -3.74], [-3.239, 2.62, -3.74], [-3.239, 0.64, -3.74], [0.0, 2.62, -3.74], [0.0, 0.64, -3.74], [-9.716, 2.62, -3.74], [-9.716, 0.64, -3.74], [-3.239, 0.008, -1.87], [-3.239, 3.253, -1.87], [0.0, 0.008, -1.87], [0.0, 3.253, -1.87], [-9.716, 0.008, -1.87], [-9.716, 3.253, -1.87], [-6.478, 0.008, -1.87], [-6.478, 3.253, -1.87], [-4.858, 2.62, -0.935], [-4.858, 0.64, -0.935], [-1.619, 2.62, -0.935], [-1.619, 0.64, -0.935], [-11.336, 2.62, -0.935], [-11.336, 0.64, -0.935], [-8.097, 2.62, -0.935], [-8.097, 0.64, -0.935], [-1.619, 0.008, 0.935], [-1.619, 3.253, 0.935], [-11.336, 0.008, 0.935], [-11.336, 3.253, 0.935], [-8.097, 0.008, 0.935], [-8.097, 3.253, 0.935], [-4.858, 0.008, 0.935], [-4.858, 3.253, 0.935], [-3.239, 2.62, 1.87], [-3.239, 0.64, 1.87], [0.0, 2.62, 1.87], [0.0, 0.64, 1.87], [-9.716, 2.62, 1.87], [-9.716, 0.64, 1.87], [-6.478, 2.62, 1.87], [-6.478, 0.64, 1.87], [0.0, 0.008, 3.74], [0.0, 3.253, 3.74], [-9.716, 0.008, 3.74], [-9.716, 3.253, 3.74], [-6.478, 0.008, 3.74], [-6.478, 3.253, 3.74], [-3.239, 0.008, 3.74], [-3.239, 3.253, 3.74], [-1.62, 2.617, 4.666], [-1.621, 0.637, 4.67], [-11.336, 2.618, 4.661], [-11.336, 0.642, 4.652], [-8.097, 2.617, 4.667], [-8.096, 0.637, 4.671], [-4.858, 2.618, 4.671], [-4.858, 0.635, 4.682], [-11.336, 5.209, 6.494], [-1.63, 5.214, 6.527], [-8.087, 5.214, 6.527], [-4.858, 5.219, 6.545], [-8.094, 3.235, 6.543], [-1.622, 3.236, 6.542], [-11.335, 3.234, 6.536], [-4.858, 3.238, 6.548], [-12.948, 0.62, 7.432], [-9.723, 0.62, 7.432], [-3.235, 0.621, 7.484], [-6.481, 0.62, 7.484], [-0.0, 2.599, 7.465], [-9.715, 2.599, 7.466], [-6.477, 2.603, 7.479], [-3.238, 2.603, 7.479], [-12.877, 5.2, 9.263], [-9.795, 5.2, 9.263], [-3.209, 5.215, 9.341], [-6.507, 5.214, 9.341], [-12.946, 3.206, 9.346], [-9.725, 3.206, 9.347], [-3.224, 3.228, 9.351], [-6.492, 3.227, 9.351], [-1.551, 0.63, 10.248], [-8.166, 0.627, 10.249], [-4.858, 0.673, 10.258], [-11.336, 0.592, 10.314], [-4.858, 2.649, 10.36], [-1.615, 2.615, 10.355], [-8.1, 2.614, 10.356], [-11.336, 2.607, 10.356], [-0.966, 4.786, 12.075], [-8.755, 4.786, 12.075], [-4.861, 4.74, 12.138], [-11.338, 5.01, 12.254], [-11.34, 2.446, 13.096], [-7.043, 2.367, 13.158], [-2.683, 2.367, 13.158], [-0.517, 1.13, 13.97], [-9.209, 1.13, 13.971], [-4.863, 1.12, 14.005], [-2.681, 4.919, 14.851], [-7.045, 4.92, 14.852], [-11.34, 4.989, 14.868], [-9.21, 2.685, 15.953], [-0.515, 2.684, 15.952], [-4.862, 2.667, 16.01], [-9.215, 0.063, 16.456], [-0.51, 0.063, 16.456], [-4.863, 0.042, 16.434], [-7.034, 3.815, 17.252], [-11.34, 3.829, 17.26], [-2.69, 3.815, 17.252], [-7.058, 1.192, 17.759], [-11.34, 1.208, 17.78], [-2.667, 1.192, 17.758], [-9.179, 4.18, 18.896], [-0.546, 4.18, 18.895], [-4.862, 4.201, 18.875], [-11.339, 2.775, 19.742], [-2.69, 2.806, 19.691], [-7.034, 2.805, 19.692], [-9.172, 1.476, 20.598], [-0.551, 1.476, 20.598], [-4.862, 1.501, 20.51]]}}, {"contact_face": "(110)", "contact_strains_percent": [5.8, -1.2], "area_angstrom2": 67.7, "formula": "Ni20O64Sn26Zn64", "electron_barrier_eV": 0.16, "hole_barrier_eV": 2.34, "interface_energy_J_per_m2": 1.15, "k_mesh": [4, 4, 1], "largest_force_eV_per_angstrom": 0.091, "relaxation_settled": true, "thickest_mixed_layer_angstrom": 0.0, "contact_atoms": 46, "contact_atoms_over_3.6_angstrom_from_the_semiconductors": 28, "structure_from_the_learned_potential": {"lattice_angstrom": [[-6.478, 0.0, 0.0], [-3.239, -10.451, 0.0], [-2.082, -3.178, 34.992]], "species": ["Sn", "Sn", "Ni", "Sn", "Ni", "Sn", "Ni", "Ni", "Ni", "Ni", "Ni", "Sn", "Sn", "Sn", "Sn", "Zn", "Zn", "Zn", "O", "Zn", "O", "O", "O", "O", "O", "O", "Zn", "O", "Zn", "Zn", "Zn", "Zn", "Zn", "Zn", "O", "O", "O", "O", "Zn", "O", "O", "O", "O", "Zn", "Zn", "Zn", "Zn", "Zn", "O", "Zn", "O", "Zn", "O", "Zn", "O", "Zn", "O", "Zn", "O", "Zn", "O", "Zn", "O", "Zn", "O", "Zn", "O", "Zn", "O", "Zn", "O", "Zn", "O", "Zn", "O", "Zn", "O", "Zn", "O", "Zn", "O", "Zn", "O", "Zn", "O", "Zn", "O", "Zn", "O", "Zn", "O", "Zn", "O", "Zn", "O", "Zn", "O", "Zn", "O", "Zn", "O", "Zn", "O", "Zn", "O", "Zn", "O", "Zn", "O", "Zn", "O", "Zn", "Zn", "Zn", "Zn", "O", "O", "O", "O", "Zn", "O", "O", "Zn", "Zn", "O", "Zn", "O", "Zn", "Zn", "O", "Zn", "O", "Zn", "O", "O", "Zn", "O", "Zn", "O", "O", "O", "Zn", "Zn", "Sn", "Sn", "Ni", "Sn", "Sn", "Sn", "Sn", "Ni", "Ni", "Ni", "Ni", "Sn", "Sn", "Ni", "Ni", "Sn", "Sn", "Sn", "Sn", "Ni", "Ni", "Sn", "Sn", "Ni", "Ni", "Sn", "Sn", "Ni", "Ni", "Sn", "Sn"], "cartesian_positions_angstrom": [[-3.718, -4.789, -15.068], [-5.472, -10.019, -14.915], [-6.892, -8.033, -14.028], [-5.407, -0.442, -14.022], [-6.002, -3.05, -13.921], [-6.715, -5.491, -13.633], [-2.57, -6.452, -13.301], [-2.176, -3.974, -13.108], [-4.118, -9.813, -12.756], [-4.405, -4.975, -12.674], [-6.555, -10.354, -12.528], [-4.815, -7.472, -12.318], [-1.308, -1.802, -12.304], [-4.204, -2.519, -12.223], [-8.346, -8.524, -12.033], [-1.82, -5.242, -10.688], [-4.853, -10.272, -10.344], [-4.941, -5.182, -10.307], [-8.166, -7.264, -10.286], [-4.776, -0.067, -10.231], [-4.772, -2.049, -10.212], [-4.92, -7.227, -10.191], [-1.525, -1.898, -10.164], [-6.636, -4.661, -9.487], [-3.256, -4.637, -9.393], [-3.187, -9.84, -9.328], [-6.443, -2.703, -9.308], [-6.436, -9.813, -9.271], [-6.559, -7.836, -9.275], [-3.283, -7.858, -9.246], [-3.102, -2.677, -9.257], [-6.525, -5.223, -7.546], [-3.243, -5.232, -7.492], [-6.472, -0.035, -7.452], [-6.448, -2.019, -7.473], [-6.502, -7.201, -7.446], [-3.252, -7.21, -7.432], [-3.213, -2.002, -7.441], [-3.218, -0.022, -7.408], [-4.891, -4.62, -6.596], [-1.632, -4.602, -6.56], [-8.094, -9.836, -6.534], [-4.834, -9.821, -6.527], [-4.882, -7.839, -6.511], [-8.11, -7.856, -6.503], [-4.839, -2.643, -6.52], [-1.586, -2.628, -6.509], [-1.619, -5.217, -4.668], [-8.098, -7.197, -4.665], [-4.862, -5.211, -4.684], [-4.86, -7.193, -4.667], [-8.098, -10.452, -4.652], [-4.857, -1.982, -4.678], [-4.856, -10.445, -4.649], [-1.617, -1.973, -4.67], [-3.239, -7.831, -3.74], [-3.239, -9.811, -3.74], [-6.478, -7.831, -3.74], [-6.478, -9.811, -3.74], [-6.478, -2.605, -3.74], [-6.478, -4.585, -3.74], [-3.239, -2.605, -3.74], [-3.239, -4.585, -3.74], [-6.478, -5.218, -1.87], [-6.478, -7.198, -1.87], [-3.239, -5.218, -1.87], [-3.239, -7.198, -1.87], [-6.478, -10.444, -1.87], [-3.239, -1.973, -1.87], [-3.239, -10.444, -1.87], [-6.478, -1.973, -1.87], [-8.097, -7.831, -0.935], [-8.097, -9.811, -0.935], [-4.858, -7.831, -0.935], [-4.858, -9.811, -0.935], [-4.858, -2.605, -0.935], [-4.858, -4.585, -0.935], [-1.619, -2.605, -0.935], [-1.619, -4.585, -0.935], [-4.858, -5.218, 0.935], [-4.858, -7.198, 0.935], [-1.619, -5.218, 0.935], [-8.097, -7.198, 0.935], [-4.858, -10.444, 0.935], [-1.619, -1.973, 0.935], [-8.097, -10.444, 0.935], [-4.858, -1.973, 0.935], [-6.478, -7.831, 1.87], [-6.478, -9.811, 1.87], [-3.239, -7.831, 1.87], [-3.239, -9.811, 1.87], [-3.239, -2.605, 1.87], [-3.239, -4.585, 1.87], [-6.478, -2.605, 1.87], [-6.478, -4.585, 1.87], [-3.239, -5.218, 3.74], [-3.239, -7.198, 3.74], [-6.478, -5.218, 3.74], [-6.478, -7.198, 3.74], [-3.239, -10.444, 3.74], [-6.478, -1.973, 3.74], [-6.478, -10.444, 3.74], [-3.239, -1.973, 3.74], [-4.858, -7.832, 4.656], [-4.856, -9.812, 4.669], [-8.097, -7.832, 4.664], [-8.097, -9.812, 4.669], [-1.621, -2.609, 4.65], [-1.622, -4.59, 4.682], [-4.856, -2.61, 4.652], [-4.857, -4.59, 4.682], [-1.645, -5.237, 6.529], [-4.852, -0.008, 6.519], [-1.598, 0.002, 6.52], [-4.854, -5.232, 6.534], [-1.625, -1.983, 6.534], [-4.861, -7.208, 6.54], [-4.842, -1.994, 6.539], [-8.104, -7.214, 6.556], [-6.477, -2.62, 7.41], [-6.489, -4.599, 7.451], [-6.47, -9.83, 7.439], [-6.473, -7.854, 7.448], [-3.229, -2.633, 7.446], [-3.218, -9.828, 7.466], [-3.254, -7.852, 7.46], [-3.248, -4.61, 7.516], [-6.556, -5.256, 9.276], [-3.12, -0.006, 9.284], [-6.479, -1.989, 9.295], [-0.019, 0.006, 9.341], [-6.477, -7.23, 9.349], [-3.243, -5.254, 9.382], [-3.282, -7.225, 9.355], [-3.222, -2.006, 9.362], [-4.87, -2.607, 10.189], [-4.828, -9.811, 10.217], [-8.111, -7.854, 10.233], [-4.914, -4.576, 10.263], [-8.024, -9.861, 10.238], [-1.634, -4.597, 10.286], [-1.609, -2.632, 10.261], [-4.872, -7.907, 10.35], [-5.428, -5.406, 12.174], [-4.511, -0.236, 12.179], [-7.841, -4.617, 12.283], [-6.824, -2.088, 12.624], [-8.436, -7.152, 12.726], [-5.129, -8.298, 13.256], [-3.284, -2.852, 13.403], [-2.255, -0.454, 13.427], [-3.462, -5.348, 13.702], [-5.589, -3.745, 14.156], [-7.432, -9.115, 14.118], [-3.239, -10.156, 14.772], [-7.784, -4.74, 14.912], [-3.126, -7.571, 14.99], [-1.189, -2.094, 15.121], [-4.798, -5.674, 15.816], [-3.148, -0.429, 15.84], [-7.122, -7.684, 16.218], [-5.395, -2.386, 16.378], [-2.412, -5.855, 16.967], [-0.733, -0.599, 17.177], [-3.778, -8.404, 17.343], [-2.225, -3.132, 17.346], [-6.058, -9.435, 17.911], [-4.496, -4.202, 17.991], [-6.811, -5.28, 18.545], [-5.077, 0.099, 18.64], [-8.049, -7.651, 18.731], [-6.574, -2.585, 18.78], [-3.528, -6.029, 19.442], [-1.693, -0.689, 19.614]]}, "structure_relaxed_in_r2scan": {"lattice_angstrom": [[-6.478, 0.0, 0.0], [-3.239, -10.451, 0.0], [-2.048, -3.162, 35.023]], "species": ["Sn", "Sn", "Ni", "Sn", "Ni", "Sn", "Ni", "Ni", "Ni", "Ni", "Ni", "Sn", "Sn", "Sn", "Sn", "Zn", "Zn", "Zn", "O", "Zn", "O", "O", "O", "O", "O", "O", "Zn", "O", "Zn", "Zn", "Zn", "Zn", "Zn", "Zn", "O", "O", "O", "O", "Zn", "O", "O", "O", "O", "Zn", "Zn", "Zn", "Zn", "Zn", "O", "Zn", "O", "Zn", "O", "Zn", "O", "Zn", "O", "Zn", "O", "Zn", "O", "Zn", "O", "Zn", "O", "Zn", "O", "Zn", "O", "Zn", "O", "Zn", "O", "Zn", "O", "Zn", "O", "Zn", "O", "Zn", "O", "Zn", "O", "Zn", "O", "Zn", "O", "Zn", "O", "Zn", "O", "Zn", "O", "Zn", "O", "Zn", "O", "Zn", "O", "Zn", "O", "Zn", "O", "Zn", "O", "Zn", "O", "Zn", "O", "Zn", "O", "Zn", "Zn", "Zn", "Zn", "O", "O", "O", "O", "Zn", "O", "O", "Zn", "Zn", "O", "Zn", "O", "Zn", "Zn", "O", "Zn", "O", "Zn", "O", "O", "Zn", "O", "Zn", "O", "O", "O", "Zn", "Zn", "Sn", "Sn", "Ni", "Sn", "Sn", "Sn", "Sn", "Ni", "Ni", "Ni", "Ni", "Sn", "Sn", "Ni", "Ni", "Sn", "Sn", "Sn", "Sn", "Ni", "Ni", "Sn", "Sn", "Ni", "Ni", "Sn", "Sn", "Ni", "Ni", "Sn", "Sn"], "cartesian_positions_angstrom": [[-3.702, -4.749, -15.07], [-5.484, -10.009, -14.878], [-6.896, -8.034, -14.021], [-5.422, -0.419, -14.031], [-6.056, -3.013, -13.871], [-6.727, -5.473, -13.651], [-2.58, -6.444, -13.319], [-2.191, -3.979, -13.035], [-4.115, -9.775, -12.745], [-4.42, -4.948, -12.678], [-6.577, -10.355, -12.498], [-4.834, -7.444, -12.35], [-1.335, -1.772, -12.292], [-4.212, -2.471, -12.23], [-8.351, -8.514, -12.048], [-1.837, -5.229, -10.718], [-4.832, -10.241, -10.355], [-4.943, -5.165, -10.322], [-8.167, -7.252, -10.292], [-4.733, -0.053, -10.249], [-4.76, -2.04, -10.187], [-4.922, -7.208, -10.202], [-1.517, -1.879, -10.146], [-6.639, -4.655, -9.483], [-3.259, -4.63, -9.389], [-3.157, -9.828, -9.327], [-6.432, -2.695, -9.325], [-6.409, -9.792, -9.248], [-6.559, -7.821, -9.296], [-3.287, -7.845, -9.27], [-3.09, -2.669, -9.27], [-6.529, -5.22, -7.57], [-3.241, -5.231, -7.514], [-6.463, -0.033, -7.478], [-6.446, -2.016, -7.464], [-6.503, -7.195, -7.442], [-3.252, -7.208, -7.433], [-3.208, -2.002, -7.43], [-3.209, -0.022, -7.421], [-4.892, -4.62, -6.592], [-1.632, -4.602, -6.553], [-8.087, -9.834, -6.525], [-4.823, -9.82, -6.52], [-4.882, -7.838, -6.525], [-8.11, -7.856, -6.517], [-4.836, -2.641, -6.531], [-1.582, -2.626, -6.516], [-1.618, -5.221, -4.681], [-8.098, -7.2, -4.658], [-4.862, -5.213, -4.7], [-4.86, -7.194, -4.66], [-8.099, -10.455, -4.664], [-4.856, -1.985, -4.668], [-4.855, -10.447, -4.661], [-1.616, -1.975, -4.659], [-3.239, -7.831, -3.74], [-3.239, -9.811, -3.74], [-6.478, -7.831, -3.74], [-6.478, -9.811, -3.74], [-6.478, -2.605, -3.74], [-6.478, -4.585, -3.74], [-3.239, -2.605, -3.74], [-3.239, -4.585, -3.74], [-6.478, -5.218, -1.87], [-6.478, -7.198, -1.87], [-3.239, -5.218, -1.87], [-3.239, -7.198, -1.87], [-6.478, -10.444, -1.87], [-3.239, -1.973, -1.87], [-3.239, -10.444, -1.87], [-6.478, -1.973, -1.87], [-8.097, -7.831, -0.935], [-8.097, -9.811, -0.935], [-4.858, -7.831, -0.935], [-4.858, -9.811, -0.935], [-4.858, -2.605, -0.935], [-4.858, -4.585, -0.935], [-1.619, -2.605, -0.935], [-1.619, -4.585, -0.935], [-4.858, -5.218, 0.935], [-4.858, -7.198, 0.935], [-1.619, -5.218, 0.935], [-8.097, -7.198, 0.935], [-4.858, -10.444, 0.935], [-1.619, -1.973, 0.935], [-8.097, -10.444, 0.935], [-4.858, -1.973, 0.935], [-6.478, -7.831, 1.87], [-6.478, -9.811, 1.87], [-3.239, -7.831, 1.87], [-3.239, -9.811, 1.87], [-3.239, -2.605, 1.87], [-3.239, -4.585, 1.87], [-6.478, -2.605, 1.87], [-6.478, -4.585, 1.87], [-3.239, -5.218, 3.74], [-3.239, -7.198, 3.74], [-6.478, -5.218, 3.74], [-6.478, -7.198, 3.74], [-3.239, -10.444, 3.74], [-6.478, -1.973, 3.74], [-6.478, -10.444, 3.74], [-3.239, -1.973, 3.74], [-4.859, -7.837, 4.666], [-4.856, -9.816, 4.659], [-8.097, -7.834, 4.676], [-8.097, -9.813, 4.653], [-1.622, -2.614, 4.659], [-1.623, -4.594, 4.673], [-4.856, -2.617, 4.66], [-4.857, -4.595, 4.672], [-1.649, -5.246, 6.539], [-4.856, -0.018, 6.515], [-1.602, -0.004, 6.528], [-4.852, -5.243, 6.541], [-1.632, -1.989, 6.524], [-4.869, -7.219, 6.532], [-4.842, -2.002, 6.529], [-8.107, -7.222, 6.549], [-6.482, -2.635, 7.412], [-6.49, -4.614, 7.438], [-6.479, -9.839, 7.419], [-6.478, -7.864, 7.474], [-3.23, -2.648, 7.463], [-3.217, -9.838, 7.444], [-3.261, -7.863, 7.473], [-3.252, -4.622, 7.511], [-6.554, -5.27, 9.279], [-3.149, -0.027, 9.279], [-6.481, -2.008, 9.27], [-0.012, -0.016, 9.337], [-6.488, -7.242, 9.353], [-3.251, -5.268, 9.408], [-3.3, -7.234, 9.339], [-3.224, -2.029, 9.36], [-4.88, -2.624, 10.178], [-4.839, -9.838, 10.153], [-8.136, -7.869, 10.237], [-4.923, -4.588, 10.265], [-8.037, -9.878, 10.232], [-1.631, -4.606, 10.263], [-1.601, -2.645, 10.283], [-4.875, -7.944, 10.363], [-5.455, -5.402, 12.199], [-4.534, -0.229, 12.198], [-7.85, -4.592, 12.288], [-6.819, -2.049, 12.623], [-8.407, -7.149, 12.728], [-5.081, -8.258, 13.208], [-3.266, -2.83, 13.423], [-2.285, -0.399, 13.451], [-3.488, -5.343, 13.712], [-5.617, -3.718, 14.167], [-7.402, -9.075, 14.146], [-3.25, -10.104, 14.794], [-7.818, -4.726, 14.93], [-3.095, -7.521, 15.005], [-1.187, -2.06, 15.115], [-4.792, -5.618, 15.852], [-3.167, -0.418, 15.861], [-7.114, -7.629, 16.257], [-5.406, -2.335, 16.4], [-2.456, -5.84, 17.019], [-0.785, -0.573, 17.195], [-3.752, -8.368, 17.372], [-2.202, -3.091, 17.378], [-6.051, -9.396, 17.929], [-4.482, -4.146, 18.04], [-6.812, -5.236, 18.549], [-5.064, 0.114, 18.662], [-8.002, -7.617, 18.784], [-6.541, -2.543, 18.804], [-3.524, -5.993, 19.492], [-1.666, -0.655, 19.653]]}}], "notes_on_the_results": {"notes": ["at electron barriers under 0.37 eV the Fermi level is inside r²SCAN's own conduction band, whose electrons may hold the barrier up", "the search could add or remove atoms at the chemical potentials given, as if from a reservoir, and the interface energy includes what that gained; had the two crystals been their only source, with pure elements left over, the same cells would give 1.19 J/m², or less if those elements reacted in turn"]}, "run_times": ["structure search with the learned potential PET-MAD, 2 runs (174 to 178 atoms): 918 to 1,372 s each on 16 vCPUs (AMD EPYC).", "r²SCAN relaxation in our DFT code, 2 runs (174 to 178 atoms): 206 to 352 s each on 16 vCPUs (AMD EPYC, Intel Xeon).", "r²SCAN single point in our DFT code (178 atoms): 1,300 s on 16 vCPUs (Intel Xeon).", "r²SCAN single point in our DFT code (174 atoms): 563 s on 16 vCPUs (AMD EPYC)."]}